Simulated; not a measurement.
{"formula": "K2NaNpO4", "space_group": "P2/m", "property": "effective masses", "method": {"name": "r²SCAN without spin–orbit coupling or phonons, as the bare bands' conductivity masses, averaged over each edge's carriers at 300 K", "program": "The DFT code and BoltzTraP2 26.3.1"}, "notes": ["A carrier's mass is the harmonic mean over directions.", "The distance to the next band is the least at one k-point, among the states within 0.1 eV of the edge.", "A density-of-states mass is that of one band with both spins which would hold as many carriers.", "The moments are held in their order, which a real crystal may have lost at 300 K. Another order, even of nearly the same energy, can halve or double a heavy mass.", "Values are capped at 50 mₑ. A heavier mass is only rough, and the interpolation's noise can make it far too light.", "In reality an actinide's 5f bands are much changed by spin–orbit coupling and by correlation, which are left out, so the figures for any edge that is made of them are only a rough guide.", "Coordinates of k are in the reciprocal axes of the conventional cell.", "The remaining notes are on the crystal's structure and ground state.", "A partly filled 5f shell has several states in r²SCAN, and a calculation can end in one that is up to 0.1 eV per atom above the lowest, with another gap and another ranking of the magnetic orders.", "The ground state's moments on neptunium are the spins alone, without the orbital moments that spin–orbit coupling brings. The real moments on neptunium, and their order, may be quite different, or they may vanish.", "r²SCAN puts the filled 5f levels of neptunium too high and the empty ones too low, so the real gap may be much wider than r²SCAN's, as it was by 1.5 to 2 eV in our tests of three dioxides.", "r²SCAN can choose the wrong magnetic order, or give one to a crystal that really has none."], "caution": "Some of these results are doubtful; see the notes after them.", "structure": {"cell": {"a": 5.905, "b": 3.532, "c": 6.417, "beta": 107.81}, "sites": [["K", "1a", 0, 0, 0], ["K", "1e", 0.5, 0.5, 0], ["Na", "1f", 0, 0.5, 0.5], ["Np", "1g", 0.5, 0, 0.5], ["O", "2m", 0.2864, 0, 0.686], ["O", "2n", 0.2886, 0.5, 0.3072]], "relaxed_in": "r²SCAN", "starting_structure": "a calculated one from the Alexandria database"}, "values": {"electron_mass_mₑ": 10, "electron_masses_by_direction_mₑ": {"along b": 3.5, "at 11° from the normal to the bc plane": "over 50", "at 11° from c": "over 50"}, "electron_density_of_states_mass_mₑ": 16, "effective_density_of_conduction_states_at_300_K_per_cm3": 1.6e+21, "conduction_bottom_at": "near k = (0, 0.28, 0.06)", "distance_to_the_next_conduction_band_of_its_spin_eV": 0.05, "distance_to_the_conduction_bottom_of_the_other_spin_eV": 0.45, "hole_mass_mₑ": 19, "hole_masses_by_direction_mₑ": {"along b": 6.3, "at 3° from [101]": "over 50", "at 2° from [10−1]": "over 50"}, "hole_density_of_states_mass_mₑ": 15, "effective_density_of_valence_states_at_300_K_per_cm3": 1.4e+21, "valence_top_at": "zone-boundary point k = (0.5, 0, −0.5)", "distance_to_the_next_valence_band_of_its_spin_eV": 0.5, "distance_to_the_valence_top_of_the_other_spin_eV": 1.78}, "ground_state": {"method": "r²SCAN", "program": "dft", "energy_above_hull_meV_per_atom": 0, "magnetic_order": "ferromagnetic", "kind_of_order_is_decided_in_this_method": false}, "notes_on_the_results": {"notes": ["Electrons, whose edge lies at a point near k = (0, 0.28, 0.06): 3.54 mₑ along b, 150 at 11° from the normal to the bc plane and over 230 at 11° from c, with a harmonic mean of 10.2. Their density-of-states mass, that of one band with both spins which would hold as many carriers as all their valleys do, is 16.0 mₑ. At the edge's own wavevector, the next band of its spin lies 0.29 eV higher. Among the states within 0.1 eV of the edge, that vertical distance falls to about 0.05 eV. The other spin's edge lies about 0.45 eV higher.", "Holes, whose edge lies at the zone-boundary point k = (0.5, 0, −0.5): 6.34 mₑ along b, 440 at 3° from [101] and 1100 at 2° from [10−1], with a harmonic mean of 18.6. Their density-of-states mass, that of one band with both spins which would hold as many carriers as all their valleys do, is 14.8 mₑ. At the edge's own wavevector, the next band of its spin lies 0.65 eV lower. Among the states within 0.1 eV of the edge, that vertical distance falls to about 0.50 eV. The other spin's edge lies about 1.78 eV lower.", "HSE06 puts the conduction bottom at zone-boundary point k = (0.5, 0.5, 0), so the electrons' masses may differ from these.", "HSE06 puts the valence top at Γ, so the holes' masses may differ from these.", "The gap of these bands, 1.23 eV, is well under HSE06's, 3.31, so their edges may be other states than the real ones, or have other shapes.", "The remaining notes are on the crystal's structure and ground state.", "The magnetic order is undecided, since the lowest states are too close to rank with confidence."], "on_the_method": {"known_error": "We have no test on magnets or on bands as narrow as its electrons' and holes', whose masses depend strongly on the functional, and whose real carriers often hop as small polarons."}}, "run_times": {"this_property": ["r²SCAN single point with band energies, 6 runs (8 atoms, 320 k-points, spin-polarised): from 15 s (bands at 71 k-points) to 80 s (bands at 2 k-points) on 16 vCPUs, summing to 4.3 min.", "BoltzTraP2, band interpolation and Boltzmann transport (8 atoms, 7 bands, 457 irreducible k-points): 9 s on 4 vCPUs (Intel Xeon).", "Together these used 70 vCPU-minutes."]}}